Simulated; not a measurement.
{"formula": "Mg3TeO6", "space_group": "R3", "property": "effective masses", "method": {"name": "r²SCAN without spin–orbit coupling or phonons, as the bare bands' conductivity masses, averaged over each edge's carriers at 300 K", "program": "The DFT code and BoltzTraP2 26.3.1", "known_error": "We have no test on bands as narrow as its holes', whose masses depend strongly on the functional, and whose real carriers often hop as small polarons, while in our tests the electrons' masses of 12 semiconductors were 8% off HSE06's."}, "notes": ["A carrier's mass is the harmonic mean over directions.", "The distance to the next band is the least at one k-point, among the states within 0.1 eV of the edge.", "Coordinates of k are in the reciprocal axes of the conventional cell.", "The remaining notes are on the crystal's structure and ground state.", "The gap in r²SCAN is typically 20 to 30% too narrow, by our tests."], "caution": "The crystal's structure or ground state is in some doubt; see the notes after the results.", "structure": {"cell": {"a": 5.146, "c": 13.839}, "sites": [["Mg", "3a", 0, 0, 0], ["Mg", "3a", 0, 0, 0.2104], ["Mg", "3a", 0, 0, 0.4938], ["Te", "3a", 0, 0, 0.6991], ["O", "9b", 0.0352, 0.6983, 0.7698], ["O", "9b", 0.0451, 0.372, 0.2761]], "relaxed_in": "r²SCAN", "starting_structure": "a calculated one from the Open Quantum Materials Database"}, "values": {"electron_mass_mₑ": 0.48, "electron_masses_by_direction_mₑ": {"in the ab plane": 0.49, "along c": 0.47}, "electron_density_of_states_mass_mₑ": 0.47, "effective_density_of_conduction_states_at_300_K_per_cm3": 8.1e+18, "conduction_bottom_at": "Γ", "distance_to_the_next_conduction_band_eV": 4.45, "hole_mass_mₑ": 7.0, "hole_masses_by_direction_mₑ": {"in the ab plane": 7.2, "along c": 6.6}, "hole_density_of_states_mass_mₑ": 17, "effective_density_of_valence_states_at_300_K_per_cm3": 1.7e+21, "valence_top_at": "near k = (0.33, −0.13, 0.23)", "distance_to_the_next_valence_band_eV": 0.0}, "ground_state": {"method": "r²SCAN", "program": "dft", "energy_above_hull_meV_per_atom": 10, "magnetic_order": "none"}, "notes_on_the_results": {"notes": ["The remaining notes are on the crystal's structure and ground state.", "The crystal lies 10 meV per atom above another structure of this formula, one from the Materials Project in space group R-3."]}, "run_times": {"this_property": ["r²SCAN single point with band energies, 4 runs (10 atoms, 98 k-points): from 6 s (bands at 1 k-point) to 18 s (bands at 121 k-points) on 4 vCPUs (AMD EPYC), summing to 44 s.", "r²SCAN single point with band energies, 3 runs (10 atoms, 98 k-points): from 8 s to 12 s (both of those: bands at 320 k-points) on 16 vCPUs (AMD EPYC), summing to 29 s.", "BoltzTraP2, band interpolation and Boltzmann transport (10 atoms, 6 bands, 472 irreducible k-points): 29 s on 4 vCPUs (Intel Xeon).", "Together these used 13 vCPU-minutes."]}}